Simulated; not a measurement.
{"formula": "NaHgAuS2", "space_group": "Pccm", "property": "effective masses", "method": {"name": "r²SCAN+rVV10 without spin–orbit coupling or phonons, as the bare bands' conductivity masses, averaged over each edge's carriers at 300 K", "program": "The DFT code and BoltzTraP2 26.3.1", "known_error": "In our tests against HSE06 with spin–orbit coupling, r²SCAN's mean masses were 8% off for the electrons of 12 semiconductors and 13% off for the holes of nine, which were mostly too light."}, "notes": ["A carrier's mass is the harmonic mean over directions.", "The distance to the next band is the least at one k-point, among the states within 0.1 eV of the edge.", "Spin–orbit coupling on its heavy atoms can change the masses markedly.", "Coordinates of k are in the reciprocal axes of the conventional cell.", "The remaining notes are on the crystal's structure and ground state.", "The gap in r²SCAN+rVV10 is typically 20 to 30% too narrow, by our tests."], "values": {"electron_mass_mₑ": 0.48, "electron_masses_by_direction_mₑ": {"along c": 0.36, "along b": 0.38, "along a": 1.1}, "electron_density_of_states_mass_mₑ": 0.52, "effective_density_of_conduction_states_at_300_K_per_cm3": 9.4e+18, "conduction_bottom_at": "Γ", "distance_to_the_next_conduction_band_eV": 0.05, "hole_mass_mₑ": 0.78, "hole_masses_by_direction_mₑ": {"along b": 0.37, "along a": 1.1, "along c": 5.2}, "hole_density_of_states_mass_mₑ": 1.2, "effective_density_of_valence_states_at_300_K_per_cm3": 3.3e+19, "valence_top_at": "zone-boundary point k = (0.5, 0.5, 0)", "distance_to_the_next_valence_band_eV": 0.11}, "structure": {"cell": {"a": 5.167, "b": 6.275, "c": 7.188}, "sites": [["Na", "2e", 0, 0, 0.25], ["Hg", "2h", 0.5, 0.5, 0.25], ["Au", "2d", 0.5, 0, 0], ["S", "4q", 0.2321, 0.2944, 0]], "relaxed_in": "r²SCAN+rVV10", "starting_structure": "a calculated one from the Alexandria database"}, "ground_state": {"method": "r²SCAN+rVV10", "program": "dft", "energy_above_hull_meV_per_atom": 51, "magnetic_order": "none"}, "run_times": {"this_property": ["r²SCAN+rVV10 single point with band energies (10 atoms, 48 k-points, bands at 54 k-points): 20 s on 4 vCPUs (Intel Xeon).", "r²SCAN+rVV10 single point with band energies, 5 runs (10 atoms, 48 k-points): from 10 s (bands at 247 k-points) to 19 s (bands at 320 k-points) on 16 vCPUs (Intel Xeon), summing to 62 s.", "BoltzTraP2, band interpolation and Boltzmann transport (10 atoms, 5 bands, 794 irreducible k-points): 38 s on 4 vCPUs (AMD EPYC).", "Together these used 20 vCPU-minutes."]}}